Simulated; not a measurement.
{"material": "amorphous SiO₂/largely crystalline HfO₂ with an oxide layer of 75% Na and 25% Tb", "family": "dipole layers between amorphous silica and largely crystalline hafnia", "design": {"dopant": "Na", "codopant": "Tb", "share": 25}, "added_cations_1e14_per_cm2": {"Na": 5.44, "Tb": 1.81}, "method": "Learned potentials made this structure. NEP89 quenched the two films, and PET-MAD relaxed them, and then, with every mass set to 25 u, melted the middle of the stack at 5000 K, held it at 3200 K for 4.5 ps, cooled it to 1400 K in 9 ps and then to 100 K, and relaxed it. r²SCAN in our DFT code at 500 eV (PAW, Γ point, dipole correction) then relaxed it for up to 12 steps, towards 0.12 eV/Å. Atoms tagged 0 stayed where the potentials put them, and those tagged 2 moved as one body. The undoped stacks' and crystalline oxides' values were calculated beforehand in our DFT code, with the same PAW files. A threshold shift is the vacuum step of a blank, which is the same stack with a layer of HfO₂, less this stack's. The learned potential is poor for open 4f shells, so it melted Y in place of Tb, and only the DFT relaxation tells the two apart. There Tb is trivalent, with its 4f electrons held in the core, so their levels are left out of the gap.", "check_against_measurements": "This method missed its check: for six elements, differences between mean shifts were 0.32 V off, where 0.25 was allowed and predicting no change gives 0.44. That supports a large change's direction, and not its size. The other quantities are unchecked. No measured shift was compared for Na. No measured shift was compared for Tb.", "limits": "There is no silicon channel, gate metal or fixed charge, and the layer was put at the interface by hand. The potentials have no explicit long-range electrostatics. PET-MAD's energies favour large dipoles more than r²SCAN's do, so it probably exaggerates differences between layers. The slab's free faces can set its gap. The melt's height is fixed by an assumed volume for each oxide, which the added thickness mostly repeats.", "note": "This is one small glass. Its step scatters from glass to glass by 0.6 to 1.2 V, depending on the layer, so only the mean of many is a prediction. A state's shares are as our DFT code divides it among the atoms, and another division would give other shares.", "caution": "Some of these results are doubtful; see the notes after them.", "zero_of_the_shifts": "The blank only adds HfO₂ to HfO₂, which should shift nothing, yet its vacuum step lies 0.26 ± 0.05 V from that of the stack with no layer, for an unknown cause. So the zero of these shifts is unsure by about that much, and those from the blank were mostly more negative than the measured ones.", "threshold_shift_of_all_cells_V": {"mean": -1.317, "standard_error": 0.083, "cells": 126, "mean_from_the_stack_with_no_layer": -1.059}, "r2SCAN": {"vacuum_step_hafnia_less_silica_eV": 0.467, "slab_gap_eV": 3.501, "highest_filled_state_shares": {"O": 0.95, "Si": 0.0, "Hf": 0.05, "Tb": 0.0, "Na": 0.0}, "lowest_empty_state_shares": {"O": 0.65, "Si": 0.2, "Hf": 0.06, "Tb": 0.0, "Na": 0.1}, "threshold_shift_V": -2.085, "largest_force_left_eV_per_angstrom": 0.096, "dopants": {"Na": {"effective_coordination_number": 3.82, "oxygen_bond_angstrom": 2.358, "share_of_its_oxygens_on_Si": 0.48, "share_of_its_oxygens_on_Hf": 0.65}, "Tb": {"effective_coordination_number": 4.53, "oxygen_bond_angstrom": 2.239, "share_of_its_oxygens_on_Si": 0.3, "share_of_its_oxygens_on_Hf": 0.7}}, "Si_O_Si_bridges": 43, "oxygens_on_one_Si": 10, "O_O_bonds": 0}, "structure_from_the_learned_potentials": {"cell_angstrom": [10.5, 10.5, 28.0], "elements": "O O O O Si O Si O O O O O Si O O Si Si Si O Si Si O O O Si O Si O O Si O O O Si O O O O O Si Si O O Si O O O O O Si Si O O O O O O Si Si O Si O O O Si Si O O Si O O Si O O Hf Hf O O O O O O O O O Hf Hf O Hf O Hf Hf Hf Hf O O Hf O Hf O O O O O O O O Hf Hf O Hf Hf Hf O O O Hf O O O O O O Hf O Hf O O O O O O Hf Hf O O O Hf O O O O Hf Hf O Tb O O Na O O Na O Na Na Tb Na Na", "tags": "10110000110111101011100100001110110111110001000101110100000011100101001011211212112221121211122221221211121222221122222121121111121221211112221211111111111111", "positions_angstrom": [[2.384, 5.669, 10.099], [8.443, 6.073, 7.608], [6.389, 4.562, 11.89], [4.882, 9.767, 11.408], [9.724, 2.888, 8.089], [2.887, 0.908, 7.794], [4.263, 3.494, 6.761], [10.034, 6.24, 5.598], [0.906, 9.572, 9.742], [2.343, 9.899, 11.802], [4.219, 4.968, 6.095], [10.256, 6.557, 9.974], [3.655, 1.71, 8.93], [5.144, 6.005, 10.101], [8.586, 4.964, 13.261], [7.697, 0.242, 5.619], [1.612, 0.246, 10.644], [8.454, 5.959, 5.975], [8.743, 0.164, 11.507], [10.218, 4.724, 13.254], [7.071, 4.389, 13.399], [3.634, 6.554, 7.956], [2.22, 6.694, 5.792], [0.549, 1.292, 11.244], [1.938, 1.7, 6.707], [7.77, 4.581, 5.384], [6.352, 8.117, 5.878], [4.83, 7.526, 5.734], [7.796, 5.58, 10.018], [5.719, 0.188, 10.383], [8.787, 2.634, 11.803], [3.028, 2.708, 6.005], [8.923, 8.77, 8.778], [9.124, 5.709, 9.07], [8.655, 2.882, 6.902], [9.238, 1.895, 9.315], [6.085, 5.25, 14.377], [6.216, 1.426, 11.277], [2.741, 1.39, 10.225], [9.467, 1.496, 10.92], [7.491, 9.409, 8.262], [9.236, 10.458, 5.175], [0.541, 7.594, 7.693], [3.57, 8.848, 11.594], [6.641, 9.567, 5.146], [3.904, 3.24, 8.354], [10.012, 4.357, 8.724], [6.785, 9.752, 9.65], [6.643, 8.289, 7.461], [3.69, 6.534, 9.578], [6.511, 5.977, 11.042], [3.467, 8.02, 10.204], [7.672, 0.173, 7.253], [1.465, 7.159, 12.039], [0.144, 10.117, 7.46], [0.609, 8.67, 5.292], [5.844, 3.1, 6.59], [0.024, 8.908, 8.541], [0.727, 7.261, 6.092], [7.322, 1.73, 5.067], [2.222, 7.174, 13.548], [0.323, 3.532, 14.108], [0.406, 4.745, 11.727], [1.306, 0.767, 5.535], [0.179, 10.134, 5.83], [1.022, 6.021, 10.935], [0.671, 2.4, 7.508], [6.754, 7.208, 12.016], [3.73, 6.478, 6.359], [7.495, 7.1, 5.332], [5.056, 0.976, 9.132], [7.357, 3.101, 5.973], [10.018, 5.61, 19.327], [4.844, 1.827, 19.368], [7.348, 7.148, 22.505], [6.118, 3.351, 18.766], [1.75, 8.857, 17.942], [8.496, 1.898, 22.933], [9.646, 10.176, 16.803], [8.822, 3.649, 21.12], [1.839, 5.916, 18.082], [10.194, 7.43, 16.898], [3.245, 5.394, 22.931], [0.848, 3.645, 20.927], [0.809, 8.897, 22.886], [3.207, 1.94, 16.44], [3.208, 4.496, 18.13], [8.497, 8.896, 22.933], [9.645, 3.792, 18.639], [6.096, 3.65, 20.92], [5.64, 0.1, 18.589], [7.464, 1.186, 12.76], [5.468, 7.139, 17.998], [7.348, 3.648, 22.507], [3.251, 8.902, 22.93], [6.055, 8.899, 22.874], [4.687, 8.9, 21.4], [4.001, 2.716, 14.687], [9.939, 8.898, 21.411], [3.25, 1.898, 22.929], [2.907, 5.82, 14.153], [3.567, 3.648, 21.112], [5.937, 8.125, 16.29], [4.833, 8.798, 19.136], [4.58, 0.576, 16.975], [3.572, 7.149, 21.12], [4.938, 3.449, 17.091], [4.687, 1.9, 21.4], [7.351, 0.147, 22.506], [0.806, 1.9, 22.888], [9.939, 1.899, 21.412], [2.101, 3.647, 22.51], [8.915, 0.154, 18.638], [2.525, 2.604, 18.221], [8.82, 7.151, 21.115], [6.051, 5.399, 22.877], [2.101, 7.148, 22.511], [6.098, 7.147, 20.918], [0.85, 7.151, 20.926], [7.354, 6.71, 17.903], [3.571, 0.151, 21.113], [4.861, 5.195, 19.208], [7.336, 9.511, 18.066], [2.106, 0.148, 22.512], [8.161, 7.968, 14.806], [8.129, 8.096, 16.748], [6.687, 10.331, 13.91], [4.286, 5.963, 16.809], [7.232, 1.48, 18.461], [0.803, 5.402, 22.878], [0.204, 6.125, 13.943], [8.493, 5.401, 22.93], [4.684, 5.398, 21.402], [4.297, 4.685, 15.212], [6.055, 1.901, 22.874], [9.838, 8.945, 19.311], [9.916, 1.831, 19.228], [0.589, 7.329, 18.778], [7.805, 4.077, 18.25], [8.824, 0.148, 21.12], [0.849, 0.147, 20.931], [6.098, 0.147, 20.92], [0.96, 9.316, 16.258], [9.935, 5.401, 21.406], [3.668, 7.99, 12.979], [6.188, 8.197, 14.073], [2.545, 4.08, 16.21], [1.72, 0.658, 15.922], [2.096, 2.537, 13.082], [1.655, 8.159, 14.719], [10.252, 3.902, 16.855], [7.1, 3.207, 10.174], [7.083, 2.839, 13.892], [9.157, 7.528, 12.853], [10.342, 2.038, 15.688], [0.855, 5.439, 15.904], [2.163, 0.499, 19.16], [6.045, 1.537, 15.476]]}, "structure_after_r2SCAN": {"cell_angstrom": [10.5, 10.5, 28.0], "elements": "O O O O Si O Si O O O O O Si O O Si Si Si O Si Si O O O Si O Si O O Si O O O Si O O O O O Si Si O O Si O O O O O Si Si O O O O O O Si Si O Si O O O Si Si O O Si O O Si O O Hf Hf O O O O O O O O O Hf Hf O Hf O Hf Hf Hf Hf O O Hf O Hf O O O O O O O O Hf Hf O Hf Hf Hf O O O Hf O O O O O O Hf O Hf O O O O O O Hf Hf O O O Hf O O O O Hf Hf O Tb O O Na O O Na O Na Na Tb Na Na", "tags": "10110000110111101011100100001110110111110001000101110100000011100101001011211212112221121211122221221211121222221122222121121111121221211112221211111111111111", "positions_angstrom": [[2.33, 5.637, 10.014], [8.443, 6.073, 7.608], [6.324, 4.506, 11.837], [4.861, 9.707, 11.39], [9.724, 2.888, 8.089], [2.887, 0.908, 7.794], [4.263, 3.494, 6.761], [10.034, 6.24, 5.598], [0.895, 9.578, 9.739], [2.329, 9.889, 11.784], [4.219, 4.968, 6.095], [10.198, 6.574, 9.936], [3.646, 1.71, 8.938], [5.084, 5.939, 10.071], [8.517, 4.975, 13.148], [7.697, 0.242, 5.619], [1.594, 0.253, 10.652], [8.454, 5.959, 5.975], [8.743, 0.172, 11.502], [10.139, 4.68, 13.105], [7.016, 4.371, 13.348], [3.634, 6.554, 7.956], [2.22, 6.694, 5.792], [0.533, 1.306, 11.234], [1.938, 1.7, 6.707], [7.77, 4.581, 5.384], [6.352, 8.117, 5.878], [4.83, 7.526, 5.734], [7.743, 5.519, 9.975], [5.695, 0.158, 10.395], [8.748, 2.661, 11.736], [3.028, 2.708, 6.005], [8.92, 8.772, 8.756], [9.089, 5.685, 9.069], [8.655, 2.882, 6.902], [9.24, 1.877, 9.288], [6.019, 5.219, 14.306], [6.188, 1.388, 11.292], [2.718, 1.402, 10.219], [9.453, 1.506, 10.906], [7.491, 9.409, 8.262], [9.236, 10.458, 5.175], [0.541, 7.594, 7.693], [3.526, 8.809, 11.57], [6.641, 9.567, 5.146], [3.904, 3.24, 8.354], [10.012, 4.357, 8.724], [6.777, 9.754, 9.643], [6.643, 8.289, 7.461], [3.65, 6.51, 9.567], [6.454, 5.922, 11.001], [3.43, 8.003, 10.163], [7.672, 0.173, 7.253], [1.428, 7.146, 11.921], [0.144, 10.117, 7.46], [0.609, 8.67, 5.292], [5.844, 3.1, 6.59], [0.024, 8.908, 8.541], [0.727, 7.261, 6.092], [7.322, 1.73, 5.067], [2.136, 7.075, 13.45], [0.214, 3.483, 13.966], [0.36, 4.694, 11.592], [1.306, 0.767, 5.535], [0.179, 10.134, 5.83], [0.975, 5.998, 10.856], [0.671, 2.4, 7.508], [6.696, 7.172, 11.935], [3.73, 6.478, 6.359], [7.495, 7.1, 5.332], [5.036, 0.961, 9.144], [7.357, 3.101, 5.973], [9.824, 5.516, 19.123], [4.652, 1.735, 19.165], [7.14, 7.048, 22.305], [5.965, 3.239, 18.592], [1.591, 8.758, 17.794], [8.288, 1.798, 22.733], [9.501, 10.089, 16.647], [8.614, 3.549, 20.92], [1.678, 5.784, 17.932], [10.062, 7.323, 16.724], [3.037, 5.294, 22.73], [0.64, 3.545, 20.727], [0.601, 8.797, 22.686], [3.063, 1.828, 16.219], [3.049, 4.366, 17.954], [8.289, 8.796, 22.733], [9.474, 3.691, 18.456], [5.888, 3.55, 20.72], [5.456, 0.002, 18.41], [7.453, 1.171, 12.764], [5.303, 7.014, 17.896], [7.14, 3.548, 22.306], [3.043, 8.802, 22.729], [5.847, 8.799, 22.674], [4.479, 8.8, 21.2], [3.907, 2.651, 14.492], [9.731, 8.798, 21.211], [3.042, 1.798, 22.729], [2.84, 5.696, 13.951], [3.359, 3.548, 20.912], [5.795, 8.016, 16.178], [4.644, 8.705, 18.951], [4.443, 0.49, 16.765], [3.364, 7.049, 20.92], [4.802, 3.367, 16.9], [4.479, 1.8, 21.2], [7.143, 0.047, 22.306], [0.598, 1.8, 22.688], [9.731, 1.799, 21.212], [1.893, 3.547, 22.31], [8.739, 0.058, 18.469], [2.361, 2.478, 17.997], [8.612, 7.051, 20.915], [5.843, 5.299, 22.677], [1.893, 7.048, 22.311], [5.89, 7.047, 20.718], [0.642, 7.051, 20.726], [7.194, 6.599, 17.795], [3.363, 0.051, 20.913], [4.699, 5.095, 19.021], [7.166, 9.418, 17.917], [1.898, 0.048, 22.312], [8.037, 7.898, 14.701], [7.974, 7.982, 16.656], [6.651, 10.334, 13.876], [4.113, 5.88, 16.658], [7.044, 1.382, 18.27], [0.595, 5.302, 22.678], [0.167, 6.081, 13.765], [8.285, 5.301, 22.73], [4.476, 5.298, 21.202], [4.208, 4.598, 15.088], [5.847, 1.801, 22.673], [9.634, 8.817, 19.104], [9.726, 1.737, 19.036], [0.427, 7.218, 18.614], [7.641, 3.95, 18.022], [8.616, 0.048, 20.92], [0.641, 0.047, 20.731], [5.89, 0.047, 20.72], [0.809, 9.21, 16.117], [9.727, 5.301, 21.206], [3.606, 7.918, 12.919], [6.064, 8.183, 14.004], [2.423, 3.982, 16.023], [1.586, 0.539, 15.738], [2.103, 2.758, 12.917], [1.584, 8.056, 14.617], [10.1, 3.788, 16.679], [7.062, 3.161, 10.159], [7.074, 2.83, 13.86], [9.033, 7.46, 12.788], [10.229, 1.934, 15.511], [0.715, 5.345, 15.778], [1.962, 0.419, 18.968], [5.974, 1.553, 15.436]]}, "notes_on_the_results": {"known_limit": "Where our DFT code holds a lanthanide's 4f shell in the core, it uses pslibrary's PAW files with an added f projector. That projector was set by agreement with VASP, so a repeat in VASP isn't wholly independent. "}, "run_times": ["melt and quench of 2 cells with the learned potential PET-MAD, 64 runs (158 atoms): 2,491 to 6,196 s each on 4 vCPUs (AMD EPYC, Intel Xeon).", "r²SCAN relaxation in our DFT code, 127 runs (158 atoms): 100 to 1,220 s each on 16 vCPUs (AMD EPYC, Intel Xeon).", "HSE06 single point in our DFT code, 4 runs (158 atoms): 748 to 918 s each on 16 vCPUs (Intel Xeon)."]}